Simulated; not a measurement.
{"material": "Ag on CdSe(0001)", "family": "semiconductors under one contact", "design": {"semiconductor": "CdSe", "face": "(0001)", "contact": "Ag"}, "name": "Ag on CdSe(0001)", "semiconductor": "CdSe", "semiconductor_face": "(0001)", "contact": "Ag", "contact_structure": "fcc", "contact_space_group": "Fm-3m", "spin": "none, so any magnetic order is left out", "terminating_element": null, "segregated_element": null, "method": "Periodic cells of alternating semiconductor and contact, each with two interfaces and its own orientation of the contact, which takes the strain. The learned potential PET-MAD chose each cell's endings and arrangement. Our DFT code then relaxed all but the semiconductor's middle in r²SCAN (PAW, 480 eV). A barrier joins r²SCAN's Fermi level to the bulk's HSE06 band edges through the electrostatic potential in that middle, with spin–orbit coupling in the valence edge. It is the named face's, and the interface energy is the mean of that face's and the opposite one's. The interface energy is against the bulk semiconductor and the strained contact, whose strain energy is the learned potential's, at the chemical potentials given, which are in the middle of any range that is left free, and against the pure element for any added atoms. That with no reservoir has each cell at the potentials that favour it least, of those that the two crystals allow. A relaxation has settled once its forces are under 0.12 eV/Å and the next step promises under 0.03 eV, or once they are under 0.35 eV/Å and two steps have gained under 0.03 eV.", "check_against_measurements": {"summary": "The calculated electron barriers were compared with 84 published values, for cleanly laid metals and a few silicides on 16 semiconductors, and their difference between two semiconductors under one contact was 0.42 eV off (root mean square), or 0.38 eV without two partly finished cases. Diamond, SiC, GaN and ZnO were then set aside, as their barriers had been 0.6 to 1.2 eV off in separate checks of changing the contact, and on the other eleven it was 0.30 eV off, against 0.58 eV for predicting none, with barriers that were 0.16 eV too low on average, and nearly 0.4 eV on ZnS, ZnTe and CdTe. The difference between two contacts on one III–V crystal was worse than predicting none, and so was that between two nitrides or other such compounds on Si or Ge. On Ge, counting a later comparison, six of the seven contacts that were calculated under 0.35 eV measure 0.49 to 0.60. The ordered alloys, InAs, GaSb, AlSb, AlP, BP, BAs, BeTe, CdSe, the polar faces of CdS, compound contacts on any of these but Si and Ge, hole barriers, interface energies and the effect of changing the face are unchecked.", "properties": {"electron barrier": {"bar": "missed, with an error in a change of 0.42 eV, against a bar of 0.40 and 1.50 for predicting no change, once two partly finished cases are counted", "least_change_taken_as_resolved": "0.45 eV"}}, "failed": {"a barrier's change between two contacts on one III–V crystal": "an error in a change of 0.22 eV, against a bar of 0.40 and 0.17 for predicting no change", "a barrier's change between two nitrides or other such compounds on Si or Ge": "an error in a change of 0.36 eV, against a bar of 0.40 and 0.26 for predicting no change"}}, "notes": ["on this polar face the barrier is rough, as the potential's slope in the semiconductor's middle is followed in a straight line to the face", "every interface is clean and at 0 K; the search lets the outer 3 to 4 Å of each crystal mix, which for a reactive metal can take up most or all of the contact, as that may be only 11 Å thick", "the search is short and can miss the lowest arrangement, and the barriers have no image lowering or band bending", "the k-mesh is shifted to leave out the zone's centre, so states at a band's very edge aren't sampled; a negative barrier means that the Fermi level lies in the band, and its size is rough", "VASP supplied the band edges' small steps from the k-mesh to the true extrema, and the spin–orbit shift", "the search could add or remove outer atoms, so the element that meets the contact needn't be the one that usually ends this face"], "caution": "Some of these results are doubtful; see the notes after them.", "electron_barrier_eV": 0.33, "hole_barrier_eV": 1.08, "hse06_band_gap_eV": 1.41, "interface_energy_J_per_m2": 0.56, "interface_energy_with_no_reservoir_J_per_m2": 0.89, "values_are": "means over the cells", "cells_without_a_result": 0, "barrier_standard_error_eV": 0.21, "barrier_standard_error_is": "from these cells' scatter", "chemical_potentials_against_the_elements_eV": {"Cd": -0.76, "Se": -0.76, "Ag": 0.0}, "cells": [{"contact_face": "(111)", "contact_strains_percent": [-0.2, -0.2], "area_angstrom2": 65.4, "formula": "Ag51Cd29Se32", "electron_barrier_eV": 0.55, "hole_barrier_eV": 0.87, "interface_energy_J_per_m2": 0.56, "rough_electron_barrier_at_the_opposite_face_eV": -0.15, "k_mesh": [4, 4, 1], "largest_force_eV_per_angstrom": 0.037, "relaxation_settled": true, "thickest_mixed_layer_angstrom": 0.0, "contact_atoms": 51, "contact_atoms_over_3.6_angstrom_from_the_semiconductors": 33, "structure_from_the_learned_potential": {"lattice_angstrom": [[8.692, 0.0, 0.0], [-4.346, 7.528, 0.0], [0.018, 0.029, 40.517]], "species": ["Ag", "Ag", "Ag", "Ag", "Ag", "Ag", "Ag", "Ag", "Ag", "Ag", "Ag", "Ag", "Ag", "Ag", "Ag", "Ag", "Ag", "Ag", "Se", "Se", "Se", "Se", "Cd", "Cd", "Cd", "Cd", "Se", "Se", "Se", "Se", "Cd", "Cd", "Cd", "Cd", "Se", "Se", "Se", "Se", "Cd", "Cd", "Cd", "Cd", "Se", "Se", "Se", "Se", "Cd", "Cd", "Cd", "Cd", "Se", "Se", "Se", "Se", "Cd", "Cd", "Cd", "Cd", "Se", "Se", "Se", "Se", "Cd", "Cd", "Cd", "Cd", "Se", "Se", "Se", "Se", "Cd", "Cd", "Cd", "Cd", "Se", "Se", "Se", "Se", "Cd", "Ag", "Ag", "Ag", "Ag", "Ag", "Ag", "Ag", "Ag", "Ag", "Ag", "Ag", "Ag", "Ag", "Ag", "Ag", "Ag", "Ag", "Ag", "Ag", "Ag", "Ag", "Ag", "Ag", "Ag", "Ag", "Ag", "Ag", "Ag", "Ag", "Ag", "Ag", "Ag", "Ag"], "cartesian_positions_angstrom": [[-1.482, 6.694, -17.761], [4.31, 1.674, -17.755], [1.412, 6.695, -17.76], [5.763, 4.184, -17.701], [4.312, 6.695, -17.705], [2.859, 4.183, -17.702], [1.422, 1.67, -17.683], [-0.035, 4.195, -17.683], [7.201, 1.671, -17.682], [-0.035, 7.531, -15.429], [4.311, 5.022, -15.369], [-0.035, 2.513, -15.373], [-1.482, 5.025, -15.36], [2.863, 2.51, -15.355], [-2.928, 7.532, -15.361], [5.758, 2.51, -15.359], [2.858, 7.533, -15.362], [1.411, 5.026, -15.361], [-2.141, 6.298, -12.932], [2.157, 6.29, -12.934], [4.348, 2.491, -12.928], [-0.003, 2.517, -12.777], [2.186, 3.776, -11.944], [4.353, 7.518, -11.945], [6.505, 3.785, -11.942], [0.012, 7.534, -11.895], [2.18, 3.775, -9.304], [4.346, 7.527, -9.305], [6.512, 3.776, -9.302], [4.347, 0.007, -9.276], [2.182, 6.276, -8.397], [4.347, 2.526, -8.397], [-2.18, 6.277, -8.396], [0.001, 2.516, -8.409], [2.173, 6.273, -5.757], [4.346, 2.509, -5.757], [-2.173, 6.273, -5.757], [0.0, 2.509, -5.757], [0.0, 0.0, -4.877], [6.519, 3.764, -4.877], [0.0, 7.528, -4.877], [2.173, 3.764, -4.877], [0.0, 0.0, -2.212], [6.519, 3.764, -2.212], [0.0, 7.528, -2.212], [2.173, 3.764, -2.212], [2.173, 6.273, -1.332], [4.346, 2.509, -1.332], [-2.173, 6.273, -1.332], [0.0, 2.509, -1.332], [2.173, 6.273, 1.332], [4.346, 2.509, 1.332], [-2.173, 6.273, 1.332], [0.0, 2.509, 1.332], [0.0, 0.0, 2.212], [6.519, 3.764, 2.212], [0.0, 7.528, 2.212], [2.173, 3.764, 2.212], [0.0, 0.0, 4.877], [6.519, 3.764, 4.877], [0.0, 7.528, 4.877], [2.173, 3.764, 4.877], [2.173, 6.273, 5.757], [4.346, 2.509, 5.757], [-2.173, 6.273, 5.757], [0.0, 2.509, 5.757], [2.202, 6.263, 8.423], [4.346, 2.534, 8.425], [-2.198, 6.262, 8.423], [0.001, 2.506, 8.416], [0.003, 7.521, 9.176], [-2.161, 3.759, 9.305], [2.163, 3.76, 9.308], [0.004, 0.014, 9.338], [4.334, 0.04, 11.828], [-2.04, 3.676, 11.975], [2.022, 3.68, 11.975], [-0.007, 0.163, 11.99], [-0.012, 5.296, 13.08], [2.869, 5.882, 13.218], [-2.892, 5.876, 13.217], [2.467, 1.079, 13.284], [4.336, 3.323, 13.241], [6.201, 1.078, 13.286], [-0.012, 2.443, 13.434], [4.331, 6.749, 15.583], [1.432, 6.721, 15.576], [-1.459, 6.72, 15.575], [4.333, 1.694, 15.592], [5.787, 4.209, 15.598], [2.875, 4.208, 15.596], [-0.016, 4.219, 15.694], [1.423, 1.722, 15.769], [7.241, 1.723, 15.769], [1.43, 0.016, 18.038], [-0.014, 2.552, 18.116], [7.235, 0.016, 18.039], [-1.473, 5.052, 18.025], [5.767, 2.555, 18.048], [4.332, 0.03, 17.988], [4.332, 5.054, 17.995], [2.897, 2.555, 18.048], [1.444, 5.051, 18.025], [-0.015, 0.866, 20.452], [-1.467, 3.381, 20.453], [5.783, 0.87, 20.395], [-2.919, 5.882, 20.413], [4.331, 3.388, 20.425], [2.879, 0.87, 20.395], [2.888, 5.882, 20.415], [1.436, 3.381, 20.454], [-0.015, 5.882, 20.389]]}, "structure_relaxed_in_r2scan": {"lattice_angstrom": [[8.692, 0.0, 0.0], [-4.346, 7.528, 0.0], [0.063, 0.001, 40.493]], "species": ["Ag", "Ag", "Ag", "Ag", "Ag", "Ag", "Ag", "Ag", "Ag", "Ag", "Ag", "Ag", "Ag", "Ag", "Ag", "Ag", "Ag", "Ag", "Se", "Se", "Se", "Se", "Cd", "Cd", "Cd", "Cd", "Se", "Se", "Se", "Se", "Cd", "Cd", "Cd", "Cd", "Se", "Se", "Se", "Se", "Cd", "Cd", "Cd", "Cd", "Se", "Se", "Se", "Se", "Cd", "Cd", "Cd", "Cd", "Se", "Se", "Se", "Se", "Cd", "Cd", "Cd", "Cd", "Se", "Se", "Se", "Se", "Cd", "Cd", "Cd", "Cd", "Se", "Se", "Se", "Se", "Cd", "Cd", "Cd", "Cd", "Se", "Se", "Se", "Se", "Cd", "Ag", "Ag", "Ag", "Ag", "Ag", "Ag", "Ag", "Ag", "Ag", "Ag", "Ag", "Ag", "Ag", "Ag", "Ag", "Ag", "Ag", "Ag", "Ag", "Ag", "Ag", "Ag", "Ag", "Ag", "Ag", "Ag", "Ag", "Ag", "Ag", "Ag", "Ag", "Ag", "Ag"], "cartesian_positions_angstrom": [[-1.477, 6.698, -17.768], [4.313, 1.676, -17.766], [1.411, 6.701, -17.765], [5.772, 4.185, -17.73], [4.312, 6.706, -17.734], [2.854, 4.185, -17.731], [1.426, 1.673, -17.71], [-0.032, 4.198, -17.704], [7.205, 1.674, -17.706], [-0.035, 7.536, -15.454], [4.316, 5.025, -15.428], [-0.029, 2.515, -15.388], [-1.491, 5.027, -15.381], [2.866, 2.518, -15.378], [-2.93, 7.53, -15.384], [5.758, 2.521, -15.381], [2.862, 7.526, -15.381], [1.423, 5.032, -15.381], [-2.151, 6.294, -12.901], [2.17, 6.286, -12.893], [4.349, 2.501, -12.905], [-0.004, 2.519, -12.754], [2.193, 3.778, -11.934], [4.356, 7.515, -11.932], [6.503, 3.786, -11.932], [0.014, 7.533, -11.92], [2.177, 3.775, -9.282], [4.346, 7.531, -9.281], [6.511, 3.777, -9.28], [4.346, 0.009, -9.278], [2.173, 6.281, -8.406], [4.342, 2.522, -8.405], [-2.177, 6.283, -8.405], [-0.004, 2.52, -8.417], [2.173, 6.273, -5.757], [4.346, 2.509, -5.757], [-2.173, 6.273, -5.757], [0.0, 2.509, -5.757], [0.0, 0.0, -4.877], [6.519, 3.764, -4.877], [0.0, 7.528, -4.877], [2.173, 3.764, -4.877], [0.0, 0.0, -2.212], [6.519, 3.764, -2.212], [0.0, 7.528, -2.212], [2.173, 3.764, -2.212], [2.173, 6.273, -1.332], [4.346, 2.509, -1.332], [-2.173, 6.273, -1.332], [0.0, 2.509, -1.332], [2.173, 6.273, 1.332], [4.346, 2.509, 1.332], [-2.173, 6.273, 1.332], [0.0, 2.509, 1.332], [0.0, 0.0, 2.212], [6.519, 3.764, 2.212], [0.0, 7.528, 2.212], [2.173, 3.764, 2.212], [0.0, 0.0, 4.877], [6.519, 3.764, 4.877], [0.0, 7.528, 4.877], [2.173, 3.764, 4.877], [2.173, 6.273, 5.757], [4.346, 2.509, 5.757], [-2.173, 6.273, 5.757], [0.0, 2.509, 5.757], [2.208, 6.261, 8.411], [4.348, 2.533, 8.413], [-2.197, 6.26, 8.412], [0.001, 2.507, 8.408], [0.008, 7.519, 9.169], [-2.158, 3.758, 9.325], [2.166, 3.758, 9.319], [0.009, 0.014, 9.349], [4.332, 0.03, 11.811], [-2.072, 3.695, 11.99], [2.042, 3.695, 11.98], [-0.014, 0.151, 11.999], [-0.008, 5.308, 13.117], [2.868, 5.891, 13.286], [-2.893, 5.894, 13.273], [2.476, 1.08, 13.273], [4.328, 3.312, 13.295], [6.186, 1.077, 13.281], [-0.015, 2.453, 13.416], [4.327, 6.745, 15.617], [1.423, 6.722, 15.598], [-1.46, 6.725, 15.597], [4.327, 1.689, 15.617], [5.78, 4.213, 15.629], [2.872, 4.209, 15.622], [-0.021, 4.215, 15.714], [1.42, 1.718, 15.758], [7.234, 1.722, 15.763], [1.427, 0.017, 18.04], [-0.022, 2.556, 18.085], [7.224, 0.018, 18.042], [-1.48, 5.059, 18.037], [5.761, 2.557, 18.046], [4.326, 0.033, 18.01], [4.325, 5.057, 18.021], [2.891, 2.557, 18.045], [1.443, 5.059, 18.04], [0.003, 0.861, 20.414], [-1.444, 3.369, 20.419], [5.802, 0.856, 20.379], [-2.898, 5.874, 20.4], [4.349, 3.375, 20.407], [2.897, 0.859, 20.375], [2.907, 5.874, 20.403], [1.451, 3.368, 20.42], [0.006, 5.874, 20.375]]}}, {"contact_face": "(111)", "contact_strains_percent": [-2.0, -2.0], "area_angstrom2": 49.1, "formula": "Ag41Cd21Se24", "electron_barrier_eV": 0.12, "hole_barrier_eV": 1.3, "interface_energy_J_per_m2": 0.57, "rough_electron_barrier_at_the_opposite_face_eV": -0.15, "depth_of_the_deepest_atom_whose_bonding_differs_from_the_bulks_angstrom": 4.4, "k_mesh": [4, 4, 1], "largest_force_eV_per_angstrom": 0.043, "relaxation_settled": true, "thickest_mixed_layer_angstrom": 0.8, "contact_atoms": 41, "contact_atoms_over_3.6_angstrom_from_the_semiconductors": 28, "structure_from_the_learned_potential": {"lattice_angstrom": [[0.0, 7.528, 0.0], [-6.519, -3.764, 0.0], [0.424, 2.965, 40.822]], "species": ["Ag", "Ag", "Ag", "Ag", "Ag", "Ag", "Ag", "Ag", "Ag", "Ag", "Ag", "Ag", "Ag", "Ag", "Se", "Se", "Se", "Cd", "Cd", "Cd", "Se", "Se", "Se", "Cd", "Cd", "Cd", "Se", "Se", "Se", "Cd", "Cd", "Cd", "Se", "Se", "Se", "Cd", "Cd", "Cd", "Se", "Se", "Se", "Cd", "Cd", "Cd", "Se", "Se", "Se", "Cd", "Cd", "Cd", "Se", "Se", "Se", "Cd", "Cd", "Cd", "Ag", "Se", "Se", "Se", "Ag", "Ag", "Ag", "Ag", "Ag", "Ag", "Ag", "Ag", "Ag", "Ag", "Ag", "Ag", "Ag", "Ag", "Ag", "Ag", "Ag", "Ag", "Ag", "Ag", "Ag", "Ag", "Ag", "Ag", "Ag", "Ag"], "cartesian_positions_angstrom": [[-6.346, -1.02, -17.81], [-4.482, 1.125, -17.775], [-3.553, -1.564, -17.77], [-2.616, 3.28, -17.767], [-5.42, 3.82, -17.764], [-0.751, 5.432, -17.748], [-1.689, 0.594, -17.747], [-4.797, -0.488, -15.405], [-0.142, 1.137, -15.395], [-1.058, 3.822, -15.389], [-3.852, 4.359, -15.383], [-2.0, -1.02, -15.399], [-2.939, 1.664, -15.376], [-5.728, 2.215, -15.376], [-6.498, -1.23, -12.952], [-4.344, 2.506, -12.936], [-2.175, -1.239, -12.797], [-2.162, 3.764, -11.951], [0.008, 0.022, -11.942], [-4.343, 0.015, -11.903], [-2.172, 3.764, -9.313], [-6.51, -3.75, -9.304], [-4.352, 0.011, -9.277], [-6.524, -1.248, -8.4], [-2.165, 6.277, -8.411], [-4.343, 2.524, -8.401], [-6.519, -1.255, -5.757], [-2.173, 6.273, -5.757], [-4.346, 2.509, -5.757], [-4.346, 0.0, -4.877], [0.0, 0.0, -4.877], [-2.173, 3.764, -4.877], [-4.346, 0.0, -2.212], [0.0, 0.0, -2.212], [-2.173, 3.764, -2.212], [-6.519, -1.255, -1.332], [-2.173, 6.273, -1.332], [-4.346, 2.509, -1.332], [-6.519, -1.255, 1.332], [-2.173, 6.273, 1.332], [-4.346, 2.509, 1.332], [-4.346, 0.0, 2.212], [0.0, 0.0, 2.212], [-2.173, 3.764, 2.212], [-4.346, 0.0, 4.877], [0.0, 0.0, 4.877], [-2.173, 3.764, 4.877], [-6.519, -1.255, 5.757], [-2.173, 6.273, 5.757], [-4.346, 2.509, 5.757], [-6.518, -1.261, 8.432], [-2.175, 6.265, 8.447], [-4.348, 2.505, 8.422], [-4.397, 0.029, 9.351], [-6.47, 3.785, 9.354], [-2.175, 3.693, 9.353], [-2.188, 6.25, 11.202], [-4.486, 0.119, 12.036], [-6.347, 3.788, 12.037], [-2.242, 3.563, 12.038], [-0.012, 2.495, 13.276], [-2.123, 0.526, 13.443], [-0.666, 5.303, 13.447], [-3.781, -2.123, 13.448], [-4.365, 2.485, 13.478], [-0.327, 0.863, 15.7], [-1.265, 3.554, 15.704], [-4.985, -0.745, 15.711], [-2.192, 6.244, 15.786], [-3.133, 1.416, 15.868], [-4.061, 4.078, 15.869], [-5.902, 1.942, 15.87], [-3.445, -0.218, 18.222], [-4.367, 2.481, 18.267], [-6.232, 0.322, 18.21], [-1.565, 1.946, 18.21], [-5.304, -2.352, 18.21], [-0.647, 6.797, 18.22], [-2.491, 4.628, 18.222], [-4.677, 0.862, 20.641], [-5.614, 3.564, 20.64], [-0.955, 5.166, 20.634], [-2.811, 3.018, 20.65], [-0.024, 2.481, 20.641], [-1.884, 0.332, 20.642], [-3.748, -1.822, 20.644]]}, "structure_relaxed_in_r2scan": {"lattice_angstrom": [[0.0, 7.528, 0.0], [-6.519, -3.764, 0.0], [0.451, 2.933, 40.83]], "species": ["Ag", "Ag", "Ag", "Ag", "Ag", "Ag", "Ag", "Ag", "Ag", "Ag", "Ag", "Ag", "Ag", "Ag", "Se", "Se", "Se", "Cd", "Cd", "Cd", "Se", "Se", "Se", "Cd", "Cd", "Cd", "Se", "Se", "Se", "Cd", "Cd", "Cd", "Se", "Se", "Se", "Cd", "Cd", "Cd", "Se", "Se", "Se", "Cd", "Cd", "Cd", "Se", "Se", "Se", "Cd", "Cd", "Cd", "Se", "Se", "Se", "Cd", "Cd", "Cd", "Ag", "Se", "Se", "Se", "Ag", "Ag", "Ag", "Ag", "Ag", "Ag", "Ag", "Ag", "Ag", "Ag", "Ag", "Ag", "Ag", "Ag", "Ag", "Ag", "Ag", "Ag", "Ag", "Ag", "Ag", "Ag", "Ag", "Ag", "Ag", "Ag"], "cartesian_positions_angstrom": [[-6.347, -1.017, -17.837], [-4.486, 1.128, -17.807], [-3.553, -1.566, -17.803], [-2.616, 3.279, -17.808], [-5.42, 3.825, -17.797], [-0.751, 5.436, -17.786], [-1.694, 0.594, -17.784], [-4.788, -0.493, -15.451], [-0.132, 1.129, -15.425], [-1.055, 3.814, -15.424], [-3.849, 4.35, -15.432], [-1.993, -1.028, -15.408], [-2.932, 1.662, -15.415], [-5.717, 2.202, -15.407], [-6.502, -1.233, -12.917], [-4.338, 2.515, -12.895], [-2.173, -1.241, -12.757], [-2.162, 3.758, -11.942], [0.017, 0.026, -11.941], [-4.351, 0.023, -11.916], [-2.168, 3.763, -9.284], [-6.509, -3.752, -9.282], [-4.349, 0.01, -9.265], [-6.52, -1.249, -8.407], [-2.166, 6.279, -8.422], [-4.343, 2.521, -8.409], [-6.519, -1.255, -5.757], [-2.173, 6.273, -5.757], [-4.346, 2.509, -5.757], [-4.346, 0.0, -4.877], [0.0, 0.0, -4.877], [-2.173, 3.764, -4.877], [-4.346, 0.0, -2.212], [0.0, 0.0, -2.212], [-2.173, 3.764, -2.212], [-6.519, -1.255, -1.332], [-2.173, 6.273, -1.332], [-4.346, 2.509, -1.332], [-6.519, -1.255, 1.332], [-2.173, 6.273, 1.332], [-4.346, 2.509, 1.332], [-4.346, 0.0, 2.212], [0.0, 0.0, 2.212], [-2.173, 3.764, 2.212], [-4.346, 0.0, 4.877], [0.0, 0.0, 4.877], [-2.173, 3.764, 4.877], [-6.519, -1.255, 5.757], [-2.173, 6.273, 5.757], [-4.346, 2.509, 5.757], [-6.517, -1.263, 8.409], [-2.171, 6.264, 8.436], [-4.344, 2.503, 8.399], [-4.395, 0.026, 9.353], [-6.464, 3.783, 9.358], [-2.171, 3.693, 9.36], [-2.19, 6.264, 11.249], [-4.475, 0.107, 12.022], [-6.36, 3.79, 12.024], [-2.231, 3.589, 12.025], [-0.013, 2.5, 13.286], [-2.124, 0.557, 13.466], [-0.65, 5.306, 13.465], [-3.788, -2.124, 13.476], [-4.363, 2.491, 13.462], [-0.34, 0.868, 15.716], [-1.278, 3.559, 15.706], [-5.002, -0.743, 15.72], [-2.204, 6.248, 15.785], [-3.151, 1.418, 15.876], [-4.074, 4.08, 15.874], [-5.913, 1.95, 15.881], [-3.434, -0.218, 18.219], [-4.358, 2.488, 18.262], [-6.227, 0.32, 18.202], [-1.559, 1.948, 18.197], [-5.301, -2.35, 18.213], [-0.643, 6.796, 18.22], [-2.482, 4.634, 18.219], [-4.675, 0.857, 20.62], [-5.609, 3.56, 20.629], [-0.95, 5.161, 20.621], [-2.808, 3.007, 20.636], [-0.024, 2.477, 20.634], [-1.887, 0.322, 20.634], [-3.747, -1.829, 20.635]]}}], "notes_on_the_results": {"notes": ["in cells 1 and 2 the two interfaces together are rich in the semiconductor's anions, as the search could choose among a face's endings and add atoms; a real contact with fewer to draw on could have another barrier", "at electron barriers under 0.16 eV the Fermi level is inside r²SCAN's own conduction band, whose electrons may hold the barrier up", "the search could add or remove atoms at the chemical potentials given, as if from a reservoir, and the interface energy includes what that gained; had the two crystals been their only source, with pure elements left over, the same cells would give 0.89 J/m², or less if those elements reacted in turn", "the calculated gap is 0.2 to 0.4 eV narrower than the measured one"]}, "run_times": ["structure search with the learned potential PET-MAD, 2 runs (86 to 112 atoms): 577 to 717 s each on 16 vCPUs (AMD EPYC).", "r²SCAN relaxation in our DFT code, 2 runs (86 to 112 atoms): 74 to 249 s each on 16 vCPUs (AMD EPYC, Intel Xeon).", "r²SCAN single point in our DFT code (112 atoms): 1,994 s on 16 vCPUs (Intel Xeon).", "r²SCAN single point in our DFT code (86 atoms): 265 s on 16 vCPUs (Intel Xeon)."]}